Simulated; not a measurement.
{"formula": "Cr6Ni16Si7", "space_group": "Fm-3m", "property": "magnetic moments under pressure", "method": {"name": "r²SCAN, from cells of slightly less and more volume with the shape and atoms relaxed, at 0 K", "program": "dft", "known_error": "In our tests of r²SCAN on three strongly magnetic metals, the net moment's fall with pressure was within 12% of the measured one in two of them, but three times too small in YFe₂, and in 29 crystals whose d ln m/d ln V was 1 or more, another meta-GGA found no magnetic order in half, and typically differed by a factor of two in the rest."}, "notes": ["The remaining notes are on the crystal's structure and ground state.", "r²SCAN can give a metal moments that are too large, or that the real one lacks, and can choose the wrong order."], "caution": "The crystal's structure or ground state is in some doubt; see the notes after the results.", "structure": {"cell": {"a": 11.031}, "sites": [["Cr", "24e", 0.3084, 0, 0], ["Ni", "32f", 0.1174, 0.1174, 0.1174], ["Ni", "32f", 0.3316, 0.3316, 0.3316], ["Si", "4a", 0, 0, 0], ["Si", "24d", 0, 0.25, 0.25]], "relaxed_in": "r²SCAN", "starting_structure": "a calculated one from the Materials Project"}, "values": {"log_moment_slope_with_log_volume": 0.82, "hydrostatic_bulk_modulus_GPa": 186}, "ground_state": {"method": "r²SCAN", "program": "dft", "energy_above_hull_meV_per_atom": 0, "magnetic_order": "ferrimagnetic"}, "notes_on_the_results": {"notes": ["With 2% less and more volume (steps of 0.02 in ln V), and the shape and atoms relaxed, in the same magnetic order, the pressure changes by +3.90 and −3.55 GPa, which is a bulk modulus of 186 GPa.", "The integral of the spin density's size, which is 0.87 μB per atom, changes by −1.67% when squeezed and by +1.61% when stretched, so d ln m/d ln V is 0.82. The net moment changes by −0.136 and +0.135 μB per formula unit.", "The remaining notes are on the crystal's structure and ground state.", "A non-collinear magnetic order, of which none was calculated, is likely to be lower.", "In its magnetic order, a distortion shifts atoms by up to 0.03 Å, which is averaged out in the structure that is given."]}, "run_times": {"this_property": ["r²SCAN relaxation in a fixed cell, 5 runs (29 atoms, 7×7×7 k-mesh, spin-polarised): from 27 s (1 step) to 71 s (4 steps) on 16 vCPUs (AMD EPYC), summing to 4.4 min."]}}